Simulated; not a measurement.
{"material": "amorphous SiO₂/largely crystalline HfO₂ with an oxide layer of 75% Al and 25% Ge", "family": "dipole layers between amorphous silica and largely crystalline hafnia", "design": {"dopant": "Ge", "codopant": "Al", "share": 75}, "added_cations_1e14_per_cm2": {"Al": 5.44, "Ge": 1.81}, "method": "Learned potentials made this structure. NEP89 quenched the two films, and PET-MAD relaxed them, and then, with every mass set to 25 u, melted the middle of the stack at 5000 K, held it at 3200 K for 4.5 ps, cooled it to 1400 K in 9 ps and then to 100 K, and relaxed it. r²SCAN at 500 eV (PAW, Γ point, dipole correction) then relaxed it for up to 12 steps, towards 0.12 eV/Å. Atoms tagged 0 stayed where the potentials put them, and those tagged 2 moved as one body. The undoped stacks' and crystalline oxides' values were calculated beforehand in the DFT code, with the same PAW files. A threshold shift is the vacuum step of a blank, which is the same stack with a layer of HfO₂, less this stack's.", "check_against_measurements": "This method missed its check: for six elements, differences between mean shifts were 0.32 V off, where 0.25 was allowed and predicting no change gives 0.44. That supports a large change's direction, and not its size. The other quantities are unchecked. Measured with Al alone, in other stacks: +40 mV for each 10¹⁴/cm² (Suarez-Segovia et al., IEEE Electron Device Letters), and +0.12 V for 0.56 nm of its oxide (Zheng et al., IEEE Transactions on Electron Devices, 2022). No measured shift was compared for Ge.", "limits": "There is no silicon channel, gate metal or fixed charge, and the layer was put at the interface by hand. The potentials have no explicit long-range electrostatics. PET-MAD's energies favour large dipoles more than r²SCAN's do, so it probably exaggerates differences between layers. The slab's free faces can set its gap. The melt's height is fixed by an assumed volume for each oxide, which the added thickness mostly repeats.", "note": "This is one small glass. Its step scatters from glass to glass by 0.6 to 1.2 V, depending on the layer, so only the mean of many is a prediction. A state's shares are as the DFT code divides it among the atoms, and another division would give other shares.", "zero_of_the_shifts": "The blank only adds HfO₂ to HfO₂, which should shift nothing, yet its vacuum step lies 0.26 ± 0.05 V from that of the stack with no layer, for an unknown cause. So the zero of these shifts is unsure by about that much, and those from the blank were mostly more negative than the measured ones.", "threshold_shift_of_all_cells_V": {"mean": 0.224, "standard_error": 0.083, "cells": 125, "mean_from_the_stack_with_no_layer": 0.476}, "r2SCAN": {"vacuum_step_hafnia_less_silica_eV": -2.141, "slab_gap_eV": 3.742, "highest_filled_state_shares": {"O": 0.95, "Si": 0.04, "Hf": 0.0, "Al": 0.01, "Ge": 0.0}, "lowest_empty_state_shares": {"O": 0.4, "Si": 0.0, "Hf": 0.6, "Al": 0.0, "Ge": 0.0}, "threshold_shift_V": 0.514, "largest_force_left_eV_per_angstrom": 1.088, "dopants": {"Al": {"effective_coordination_number": 3.93, "oxygen_bond_angstrom": 1.767, "share_of_its_oxygens_on_Si": 0.75, "share_of_its_oxygens_on_Hf": 0.35}, "Ge": {"effective_coordination_number": 4.77, "oxygen_bond_angstrom": 1.827, "share_of_its_oxygens_on_Si": 0.11, "share_of_its_oxygens_on_Hf": 1.0}}, "Si_O_Si_bridges": 38, "oxygens_on_one_Si": 20, "O_O_bonds": 0}, "structure_from_the_learned_potentials": {"cell_angstrom": [10.5, 10.5, 29.0], "elements": "O O O Si O Si Si Si O O O O O O Si O Si Si O O O O O O Si O Si O O Si Si Si O Si O O O Si Si O O O O O O O O Si O O O Si O Si O O O O O O Si O Si O Si O Si O Si O Si O O O O O O O Hf O O O O O O Hf Hf Hf O Hf O Hf O O Hf O O O O O O O O O O Hf O O Hf O O O O Hf O Hf Hf O O O O Hf O Hf O O Hf O O O Hf Hf O O Hf Hf Hf Hf O Hf Hf O O Hf Al Ge Al O O O Al O O O Al O O O O Al O Al O Ge O", "tags": "101000111111111001111000110001010101111100111011101011100000001001110000112112112122122211111222121211211222112211112222212112211111212222212221111111111111111111111", "positions_angstrom": [[3.468, 9.989, 15.297], [4.009, 0.845, 5.916], [4.612, 0.227, 12.458], [4.506, 9.771, 6.03], [3.148, 3.468, 6.383], [2.521, 4.906, 6.979], [3.355, 5.046, 9.931], [8.934, 3.019, 9.42], [9.731, 1.193, 16.871], [9.607, 6.407, 14.276], [0.466, 5.841, 18.079], [7.91, 7.839, 15.549], [3.646, 6.671, 10.577], [8.225, 7.963, 12.769], [9.52, 2.43, 15.874], [4.399, 2.02, 8.276], [7.486, 9.611, 6.222], [4.64, 1.072, 9.644], [6.312, 3.774, 12.65], [3.174, 0.634, 10.34], [5.375, 8.446, 11.576], [7.993, 0.663, 6.081], [10.472, 0.589, 6.465], [8.596, 8.468, 5.808], [5.921, 9.757, 12.408], [6.107, 6.053, 11.458], [9.773, 7.464, 6.363], [3.448, 8.718, 5.319], [9.188, 4.302, 8.493], [3.127, 0.079, 11.862], [3.411, 1.947, 6.978], [8.171, 7.107, 14.131], [0.634, 7.739, 5.474], [0.379, 5.98, 13.414], [2.069, 1.305, 7.636], [1.651, 3.007, 12.216], [10.109, 9.778, 12.469], [5.049, 9.782, 15.305], [0.75, 3.914, 11.286], [7.612, 3.305, 10.205], [2.666, 6.396, 6.271], [0.243, 10.16, 8.861], [9.073, 8.706, 10.308], [5.47, 1.836, 10.713], [1.831, 4.861, 10.449], [9.349, 5.873, 6.291], [5.553, 10.168, 9.65], [8.754, 9.196, 11.845], [1.098, 7.851, 9.93], [8.902, 1.745, 8.359], [7.404, 10.157, 11.869], [9.834, 4.478, 7.004], [4.579, 4.238, 10.44], [5.972, 5.295, 12.954], [10.263, 3.005, 10.393], [1.863, 9.152, 7.159], [10.144, 7.732, 7.94], [6.03, 9.548, 5.449], [9.42, 3.087, 6.199], [0.948, 4.583, 7.153], [9.185, 1.55, 6.759], [3.348, 5.159, 8.336], [5.297, 7.153, 10.625], [7.209, 9.273, 7.785], [2.166, 7.961, 6.045], [0.343, 2.485, 14.861], [10.362, 8.62, 9.288], [7.002, 6.013, 13.968], [1.078, 0.036, 7.521], [4.611, 9.432, 7.628], [5.838, 8.989, 8.583], [5.655, 7.423, 8.971], [10.433, 4.961, 12.234], [5.994, 5.924, 17.874], [1.825, 4.286, 23.628], [3.8, 2.366, 18.01], [2.818, 3.003, 14.751], [4.264, 0.777, 23.678], [1.505, 4.034, 15.975], [6.042, 4.196, 19.914], [1.86, 2.539, 21.672], [3.32, 4.51, 19.3], [1.824, 0.786, 23.625], [7.077, 7.78, 23.629], [8.042, 2.365, 15.295], [5.702, 4.28, 22.155], [0.453, 4.283, 22.153], [8.37, 6.029, 23.253], [0.708, 4.111, 20.058], [7.467, 2.52, 19.613], [1.331, 5.327, 14.548], [4.782, 4.157, 17.862], [9.293, 9.032, 19.268], [4.267, 4.279, 23.679], [5.701, 0.778, 22.156], [9.514, 0.782, 23.681], [8.638, 4.171, 19.192], [1.862, 9.531, 21.671], [1.801, 10.33, 17.88], [9.517, 4.281, 23.678], [6.836, 9.619, 17.841], [0.713, 7.65, 19.928], [9.833, 2.534, 21.863], [8.649, 0.971, 19.415], [5.442, 3.592, 15.846], [8.368, 9.529, 23.254], [9.838, 9.534, 21.865], [4.585, 2.529, 21.865], [10.322, 0.074, 18.338], [3.438, 7.723, 20.258], [7.112, 6.032, 21.67], [9.836, 6.031, 21.859], [4.184, 9.478, 18.278], [2.166, 8.909, 16.454], [8.485, 6.808, 18.266], [2.283, 2.513, 19.553], [8.367, 2.531, 23.256], [4.586, 9.528, 21.863], [7.113, 9.525, 21.672], [7.076, 4.283, 23.626], [1.826, 7.78, 23.622], [6.712, 7.777, 17.054], [1.862, 6.028, 21.666], [2.343, 6.325, 19.466], [6.459, 2.465, 17.856], [4.587, 6.029, 21.863], [0.45, 0.784, 22.155], [0.813, 0.914, 19.956], [3.487, 0.834, 19.933], [6.124, 0.81, 19.982], [2.708, 9.48, 19.626], [4.947, 0.72, 18.287], [9.518, 7.779, 23.675], [6.529, 7.779, 19.932], [0.453, 7.78, 22.15], [5.705, 7.778, 22.156], [3.117, 6.028, 23.251], [3.116, 2.53, 23.254], [4.266, 7.778, 23.679], [7.186, 5.908, 19.539], [3.118, 9.527, 23.253], [7.11, 2.529, 21.673], [7.073, 0.78, 23.626], [7.493, 9.645, 19.674], [2.115, 7.492, 11.205], [10.12, 7.51, 18.452], [1.682, 2.148, 13.668], [4.505, 5.362, 13.66], [3.34, 4.809, 16.494], [5.601, 0.664, 16.108], [6.499, 2.216, 16.024], [2.565, 9.036, 11.945], [2.023, 0.55, 13.013], [1.19, 3.091, 17.897], [6.073, 3.385, 10.963], [2.474, 7.46, 17.818], [1.136, 7.223, 12.661], [5.174, 8.33, 16.055], [0.08, 8.672, 17.241], [1.11, 9.237, 13.171], [1.126, 8.851, 14.832], [4.118, 4.244, 14.904], [9.808, 3.9, 16.645], [10.312, 4.22, 18.479], [6.021, 9.545, 14.02]]}, "structure_after_r2SCAN": {"cell_angstrom": [10.5, 10.5, 29.0], "elements": "O O O Si O Si Si Si O O O O O O Si O Si Si O O O O O O Si O Si O O Si Si Si O Si O O O Si Si O O O O O O O O Si O O O Si O Si O O O O O O Si O Si O Si O Si O Si O Si O O O O O O O Hf O O O O O O Hf Hf Hf O Hf O Hf O O Hf O O O O O O O O O O Hf O O Hf O O O O Hf O Hf Hf O O O O Hf O Hf O O Hf O O O Hf Hf O O Hf Hf Hf Hf O Hf Hf O O Hf Al Ge Al O O O Al O O O Al O O O O Al O Al O Ge O", "tags": "101000111111111001111000110001010101111100111011101011100000001001110000112112112122122211111222121211211222112211112222212112211111212222212221111111111111111111111", "positions_angstrom": [[3.972, 10.35, 15.245], [4.009, 0.845, 5.916], [4.869, 0.035, 12.298], [4.506, 9.771, 6.03], [3.148, 3.468, 6.383], [2.521, 4.906, 6.979], [3.456, 5.0, 9.914], [9.011, 3.013, 9.438], [10.782, 0.859, 16.634], [10.027, 6.458, 14.406], [1.572, 5.546, 17.827], [7.906, 7.47, 15.571], [3.837, 6.56, 10.59], [8.468, 7.901, 12.876], [10.411, 2.158, 15.769], [4.399, 2.02, 8.276], [7.486, 9.611, 6.222], [4.707, 1.051, 9.6], [6.186, 3.681, 12.715], [3.278, 0.525, 10.26], [5.702, 8.273, 11.556], [7.993, 0.663, 6.081], [10.472, 0.589, 6.465], [8.596, 8.468, 5.808], [6.228, 9.648, 12.264], [6.357, 5.883, 11.3], [9.773, 7.464, 6.363], [3.448, 8.718, 5.319], [9.188, 4.302, 8.493], [3.376, -0.137, 11.727], [3.411, 1.947, 6.978], [8.495, 6.931, 14.164], [0.634, 7.739, 5.474], [0.698, 5.866, 13.476], [2.069, 1.305, 7.636], [1.943, 2.848, 11.982], [10.418, 9.598, 12.585], [5.492, 9.84, 15.151], [0.918, 3.834, 11.293], [7.742, 3.274, 10.337], [2.666, 6.396, 6.271], [0.243, 10.16, 8.861], [9.351, 8.526, 10.406], [5.533, 1.807, 10.682], [1.939, 4.941, 10.525], [9.349, 5.873, 6.291], [5.633, 10.146, 9.668], [9.055, 9.071, 11.914], [1.341, 7.831, 9.755], [8.902, 1.745, 8.359], [7.722, 10.049, 11.763], [9.834, 4.478, 7.004], [4.675, 4.158, 10.359], [6.33, 5.302, 12.855], [10.397, 3.032, 10.341], [1.863, 9.152, 7.159], [10.144, 7.732, 7.94], [6.03, 9.548, 5.449], [9.42, 3.087, 6.199], [0.948, 4.583, 7.153], [9.185, 1.55, 6.759], [3.348, 5.159, 8.336], [5.472, 7.037, 10.582], [7.209, 9.273, 7.785], [2.166, 7.961, 6.045], [1.142, 2.358, 14.711], [10.517, 8.578, 9.266], [7.652, 5.65, 13.665], [1.078, 0.036, 7.521], [4.611, 9.432, 7.628], [5.838, 8.989, 8.583], [5.655, 7.423, 8.971], [10.662, 4.745, 12.418], [6.785, 5.705, 17.766], [3.008, 4.014, 23.423], [4.763, 2.092, 17.807], [3.545, 2.933, 14.342], [5.447, 0.504, 23.473], [2.33, 3.881, 15.766], [7.156, 3.913, 19.776], [3.044, 2.267, 21.466], [4.372, 4.221, 19.085], [3.007, 0.514, 23.42], [8.26, 7.508, 23.424], [8.934, 2.042, 15.195], [6.885, 4.008, 21.95], [1.637, 4.01, 21.948], [9.553, 5.757, 23.048], [1.84, 3.924, 19.863], [8.497, 2.283, 19.398], [1.78, 5.254, 14.516], [5.67, 3.9, 17.533], [10.344, 8.763, 19.07], [5.45, 4.006, 23.474], [6.885, 0.506, 21.951], [10.698, 0.509, 23.476], [9.725, 3.877, 19.109], [3.046, 9.258, 21.466], [2.875, 9.973, 17.756], [10.701, 4.008, 23.473], [7.783, 9.405, 17.619], [1.801, 7.386, 19.728], [11.016, 2.261, 21.658], [9.676, 0.711, 19.124], [6.287, 3.298, 15.553], [9.551, 9.256, 23.049], [11.021, 9.262, 21.66], [5.768, 2.256, 21.66], [11.381, -0.192, 18.152], [4.528, 7.358, 20.11], [8.295, 5.759, 21.464], [11.019, 5.759, 21.654], [5.46, 9.1, 18.305], [3.123, 8.638, 16.181], [9.621, 6.412, 18.217], [3.31, 2.217, 19.318], [9.55, 2.258, 23.05], [5.77, 9.255, 21.658], [8.296, 9.253, 21.467], [8.26, 4.011, 23.42], [3.009, 7.507, 23.417], [6.741, 7.736, 17.132], [3.046, 5.755, 21.461], [3.388, 5.989, 19.283], [7.391, 2.238, 17.657], [5.77, 5.756, 21.657], [1.634, 0.512, 21.95], [1.843, 0.699, 19.759], [4.523, 0.519, 19.704], [7.205, 0.574, 19.812], [3.791, 9.066, 19.423], [5.96, 0.503, 18.177], [10.701, 7.507, 23.47], [7.517, 7.542, 19.676], [1.637, 7.508, 21.945], [6.888, 7.506, 21.95], [4.301, 5.756, 23.046], [4.3, 2.258, 23.049], [5.45, 7.506, 23.474], [8.18, 5.663, 19.291], [4.301, 9.255, 23.048], [8.293, 2.257, 21.467], [8.257, 0.507, 23.42], [8.541, 9.399, 19.406], [2.24, 7.315, 11.069], [11.169, 7.219, 18.268], [2.308, 2.031, 13.426], [5.04, 5.56, 13.775], [4.216, 4.503, 16.238], [6.392, 0.465, 16.009], [7.363, 1.96, 15.845], [2.814, 8.834, 11.79], [2.356, 0.37, 12.904], [2.169, 2.826, 17.688], [6.137, 3.338, 10.956], [3.604, 7.278, 17.726], [1.31, 7.059, 12.536], [5.309, 8.328, 15.854], [1.122, 8.374, 17.051], [1.486, 9.038, 13.116], [2.047, 8.464, 14.613], [4.992, 3.955, 14.519], [10.663, 3.604, 16.583], [11.342, 3.963, 18.326], [6.396, 9.516, 13.87]]}, "run_times": ["melt and quench of 2 cells with the learned potential PET-MAD, 64 runs (165 atoms): 2,256 to 6,742 s each on 4 vCPUs (AMD EPYC, Intel Xeon).", "r²SCAN relaxation, 128 runs (165 atoms): 96 to 715 s each on 16 vCPUs (AMD EPYC, Intel Xeon).", "HSE06 single point, 4 runs (165 atoms): 383 to 537 s each on 16 vCPUs (AMD EPYC)."]}